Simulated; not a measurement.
{"formula": "Sr3La(CN2)2F5", "space_group": "Cm", "property": "large polarons", "method": {"name": "r²SCAN, by Fröhlich's model and Feynman's solution of it, from the band masses, the Born charges and the vibrations at Γ", "program": "dft", "known_error": "In our tests on six simple semiconductors and halides, the electrons' coupling lay within 20% of the value that follows from measurements in five (listed by Devreese, arXiv:cond-mat/0004497) and was half of it in CuCl (whose measured phonon we took from memory), and holes, edges of d or f bands and compounds of Pb, Bi or Po weren't tested."}, "notes": ["Masses are in electron masses, at the polar phonons' energy from each band edge, and α is the Fröhlich coupling. The model leaves out short-range forces, which can trap a carrier whatever its α.", "Here k is in the reciprocal vectors of the cell that is given.", "The remaining notes are on the crystal's structure and ground state.", "The gap in r²SCAN is typically 20 to 30% too narrow, by our tests."], "caution": "Some of these results are doubtful; see the notes after them.", "values": {"electron_frohlich_coupling": 8.05, "electron_polaron_binding_meV": null, "electron_polaron_mass_m_e": null, "hole_frohlich_coupling": 7.5, "hole_polaron_binding_meV": null, "hole_polaron_mass_m_e": null, "mean_longitudinal_polar_phonon_meV": 45}, "structure": {"cell": {"a": 6.573, "b": 11.541, "c": 6.548, "beta": 119.81}, "sites": [["Sr", "2a", 0, 0, 0], ["Sr", "4b", 0.1735, 0.3418, 0.3314], ["La", "2a", 0.3319, 0, 0.6646], ["C", "4b", 0.1861, 0.2486, 0.8235], ["N", "4b", 0.1132, 0.3363, 0.7015], ["N", "4b", 0.2604, 0.1604, 0.9427], ["F", "2a", 0.4129, 0, 0.3367], ["F", "2a", 0.6592, 0, 0.0682], ["F", "2a", 0.924, 0, 0.5884], ["F", "4b", 0.061, 0.1383, 0.336]], "relaxed_in": "r²SCAN", "starting_structure": "a calculated one from the Materials Project"}, "ground_state": {"method": "r²SCAN", "program": "dft", "energy_above_hull_meV_per_atom": 0, "magnetic_order": "none"}, "notes_on_the_results": {"notes": ["ε∞ is 3.06 and ε₀ is 11.2, and 1/ε∞ − 1/ε₀, as a mean over directions, is 0.238. The longitudinal polar modes that screen most lie between 29 and 48 meV.", "Electrons, at the zone-boundary point k = (0, 1, 0): the conductivity mass is 3.5, and α uses ⟨√m⟩² = 3.5. Summed over the polar modes, α is 8.05, and with a mean phonon of 45 meV the length √(ħ/2mω) is 4.9 Å. The polaron is bound by 440 meV, and its mass is 120. The polaron's binding and mass count as no value, since so strongly coupled a carrier may well trap itself and hop, which a large polaron's model doesn't describe. Another valley at Γ, 0.10 eV further from the gap, is left out.", "Holes, at the zone-boundary point k = (0, 1, 0.5): the conductivity mass is 3.0, and α uses ⟨√m⟩² = 3.1. Summed over the polar modes, α is 7.50, and with a mean phonon of 45 meV the length √(ħ/2mω) is 5.2 Å. The polaron is bound by 401 meV, and its mass is 87. The polaron's binding and mass count as no value, since so strongly coupled a carrier may well trap itself and hop, which a large polaron's model doesn't describe."]}, "run_times": {"this_property": ["r²SCAN DFPT Γ-point phonons, permittivity and Born charges with their ground state (15 atoms, 48 k-points, further k-points of its own for the field's response): 49 s on 16 vCPUs (Intel Xeon).", "r²SCAN single point with band energies, 2 runs (15 atoms, 48 k-points, bands at 105 k-points): 14 to 29 s each on 16 vCPUs (Intel Xeon).", "r²SCAN single point with band energies, 3 runs (15 atoms, 48 k-points, bands at 5 k-points): 10 to 11 s each on 4 vCPUs (Intel Xeon), summing to 32 s.", "Together these used 27 vCPU-minutes."]}}